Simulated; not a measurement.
{"formula": "CsPaS3", "space_group": "Pm-3m", "property": "band gap", "method": {"name": "HSE06, without phonons or spin–orbit coupling, but for the values that name the coupling", "program": "dft", "known_error": "In our three tests on gaps that end in an empty f level, HSE06 without spin–orbit coupling lay 0 to 1.1 eV above the measured optical gap."}, "notes": ["The change that spin–orbit coupling makes to the gap is from HSE06 made self-consistent with it.", "The remaining notes are on the crystal's structure and ground state.", "Few compounds of Pa have been made, so a missing competing phase is likelier than usual."], "structure": {"cell": {"a": 5.267}, "sites": [["Cs", "1a", 0, 0, 0], ["Pa", "1b", 0.5, 0.5, 0.5], ["S", "3c", 0, 0.5, 0.5]], "relaxed_in": "r²SCAN+rVV10", "starting_structure": "a calculated one from the Alexandria database"}, "values": {"band_gap_eV": 2.09, "gap_type": "direct", "valence_top_at": "R", "conduction_bottom_at": "R", "least_direct_gap_eV": 2.09, "band_gap_with_spin_orbit_eV": 1.85, "least_direct_gap_with_spin_orbit_eV": 1.85}, "ground_state": {"method": "r²SCAN+rVV10", "program": "dft", "energy_above_hull_meV_per_atom": 0, "band_gap_eV": 1.46, "band_gap_with_spin_orbit_eV": 1.18, "magnetic_order": "none"}, "run_times": {"this_property": ["HSE06 single point with band energies (5 atoms, 5×5×5 k-mesh, bands at 3 k-points): 37 s on 16 vCPUs (Intel Xeon).", "HSE06 single point (5 atoms, 32 k-points): 9 s on 16 vCPUs (Intel Xeon).", "HSE06+SOC single point (5 atoms, 32 k-points): 28 s on 16 vCPUs (Intel Xeon).", "Together these used 20 vCPU-minutes."]}}